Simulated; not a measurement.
{"formula": "Cs3ZnCl5", "space_group": "I4/mcm", "property": "large polarons", "method": {"name": "r²SCAN+rVV10, by Fröhlich's model and Feynman's solution of it, from the band masses, the Born charges and the vibrations at Γ, with the response to a field in r²SCAN", "program": "dft", "known_error": "In our tests on six simple semiconductors and halides, the electrons' coupling lay within 20% of the value that follows from measurements in five (listed by Devreese, arXiv:cond-mat/0004497) and was half of it in CuCl (whose measured phonon we took from memory), and holes, edges of d or f bands and compounds of Pb, Bi or Po weren't tested."}, "notes": ["Masses are in electron masses, at the polar phonons' energy from each band edge, and α is the Fröhlich coupling. The model leaves out short-range forces, which can trap a carrier whatever its α.", "Here k is in the reciprocal vectors of the cell that is given.", "The remaining notes are on the crystal's structure and ground state.", "The gap of a halide in r²SCAN+rVV10 is typically 25 to 35% too narrow, by our tests."], "values": {"electron_frohlich_coupling": 3.74, "electron_polaron_binding_meV": 74, "electron_polaron_mass_m_e": 1.0, "hole_frohlich_coupling": null, "hole_polaron_binding_meV": null, "hole_polaron_mass_m_e": null, "mean_longitudinal_polar_phonon_meV": 19}, "structure": {"cell": {"a": 9.095, "c": 14.392}, "sites": [["Cs", "4a", 0, 0, 0.25], ["Cs", "8h", 0.161, 0.661, 0], ["Zn", "4b", 0, 0.5, 0.25], ["Cl", "4c", 0, 0, 0], ["Cl", "16l", 0.1423, 0.6423, 0.342]], "relaxed_in": "r²SCAN+rVV10", "starting_structure": "a measured one from the Crystallography Open Database"}, "ground_state": {"method": "r²SCAN+rVV10", "program": "dft", "energy_above_hull_meV_per_atom": 0, "magnetic_order": "none"}, "notes_on_the_results": {"notes": ["ε∞ is 2.63 and ε₀ is 5.70, and 1/ε∞ − 1/ε₀, as a mean over directions, is 0.205. The longitudinal polar modes that screen most lie between 12 and 38 meV. One mean stands for them only roughly.", "Electrons, at Γ: the conductivity mass is 0.44, and α uses ⟨√m⟩² = 0.44. Summed over the polar modes, α is 3.74, and with a mean phonon of 19 meV the length √(ħ/2mω) is 21.4 Å. The polaron is bound by 74.5 meV, and its mass is 1.0.", "Holes, at Γ: the conductivity mass is 2.9, and α uses ⟨√m⟩² = 4.0, over 2 bands. Summed over the polar modes, α is 11.29, and with a mean phonon of 19 meV the length √(ħ/2mω) is 7.1 Å. The polaron is bound by 309 meV, and its mass is 2000. With the band's anisotropy, the coupling is taken to add to the polaron's mass as α = 14.50 would in a round band. The bands' mixing, which is left out, would make the polaron heavier. By direction and band, the masses run from about 0.91 to 13 or more, so one mass stands for them only roughly. The polaron's binding and mass are unsure, since so strongly coupled a carrier may well trap itself and hop, which a large polaron's model doesn't describe. None of these numbers for the holes counts as a value, since in r²SCAN+rVV10 another valley at a point near k = (0.51, 0.49, 0), or a flat stretch of the band, lies within 0.05 eV of their edge, and the model leaves that out."]}, "run_times": {"this_property": ["r²SCAN+rVV10 finite-difference Γ-point phonons with their ground state (18 atoms, 16 k-points): 52 s on 16 vCPUs (AMD EPYC).", "r²SCAN DFPT permittivity and Born charges with their ground state (18 atoms, 16 k-points, further k-points of its own for the field's response): 32 s on 16 vCPUs (AMD EPYC).", "r²SCAN+rVV10 single point with band energies, 3 runs (18 atoms, 16 k-points): from 9 s (bands at 14 k-points) to 14 s (bands at 49 k-points) on 16 vCPUs (AMD EPYC), summing to 34 s.", "Together these used 31 vCPU-minutes."]}}